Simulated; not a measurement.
{"formula": "SiI3", "space_group": "R-3", "property": "relaxed structure and formation energy", "method": {"name": "r²SCAN+rVV10", "program": "our DFT code", "known_error": "On crystals of molecules or chains in our tests, it missed measured formation enthalpies by 0.07 eV per atom and volumes by 3% on average. Its competing phases and elements may have used any of our builds. Put on one zero, their energies agreed within 0.13 meV per atom in nine of ten, but about one magnetic run in fifty ended in another state."}, "notes": ["A learned potential took the relaxation's first steps, and DFT finished it. No distortion of lower symmetry was looked for, except any that an order of spins or orbitals brings, so the crystal may be unstable against one.", "The values with spin–orbit coupling rest on a further run, with no atom moved. All the others leave it out. In our tests on six compounds, our DFT code and VASP differed by 0.01 eV per atom on average in the coupling's effect on the formation energy.", "The hull is built from a list of measured and predicted phases of these elements, in the same method. Most of those were relaxed by a learned potential and then loosely by DFT, which in a few left the potential's cell as it was.", "The cohesive energy is relative to free atoms, and not to free molecules.", "Another structure of this formula may hold other molecules, as an isomer does, and then isn't a form of the same compound.", "In a crystal of molecules, the gap in r²SCAN+rVV10 was typically 35 to 45% narrower than by G₀W₀ in our tests.", "With spin–orbit coupling a gap in r²SCAN+rVV10 is usually too narrow, so it needn't be nearer the real one than the gap without."], "structure": {"cell": {"a": 7.158, "c": 22.121}, "sites": [["Si", "6c", 0, 0, 0.0528], ["I", "18f", 0.0057, 0.3286, 0.086]], "relaxed_in": "r²SCAN+rVV10", "before_relaxation": {"source": "a measured one from the Crystallography Open Database", "space_group": "R-3", "cell": {"a": 7.144, "c": 22.213}, "sites": [["Si", "6c", 0, 0, 0.0525], ["I", "18f", 0.0059, 0.3262, 0.0858]]}}, "values": {"formation_energy_eV_per_atom": -0.393, "energy_above_hull_meV_per_atom": 0, "cohesive_energy_eV_per_atom": 2.69, "band_gap_eV": 3.12, "gap_is_direct": false, "least_direct_gap_eV": 3.18, "density_g_per_cm3": 4.15, "volume_Å3_per_atom": 40.89, "magnetic_order": "none", "formation_energy_with_spin_orbit_eV_per_atom": -0.379, "band_gap_with_spin_orbit_eV": 2.97, "least_direct_gap_with_spin_orbit_eV": 3.02, "dimensions_of_bonding": 0, "is_polar": false, "nearest_neighbours_Å": {"Si–Si": 2.34, "Si–I": 2.44}, "neighbours": {"Si": "1 Si at 2.34 Å and 3 I at 2.44 Å [SiI₃, with angles of 111°]", "I": "1 Si at 2.44 Å"}, "lowest_mixture_of_other_formulas": [{"formula": "SiI4", "space_group": "Pa-3", "share_of_atoms": 0.938, "formation_energy_eV_per_atom": -0.4, "structure_is_from": "the Materials Project"}, {"formula": "Si", "share_of_atoms": 0.062}], "energy_above_that_mixture_meV_per_atom": -18}, "measured": ["Measured at 173 K: a = 7.144 Å and c = 22.213 Å (Berger et al., Acta Crystallographica C, 2014; COD 2019712). The relaxed volume is the same. In the measured cell, the relaxed fractional coordinates put every atom within 0.02 Å of its measured place.", "Measured: volume 40.90 Å³/atom (173 K, diffraction)."], "notes_on_the_results": {"notes": ["The strongest bonds, judged by their lengths, form separate Si₂I₆ groups, and the shortest contact between those is I–I at 4.13 Å.", "The formation energy is relative to diamond Si and solid I₂.", "Another structure of this formula, one from the Materials Project in space group Pnma, lies 1 meV per atom above the crystal, which counts as a tie, and has nearly the same volume.", "No moments survive from a start with parallel spins.", "The band gap is indirect, from the zone-boundary point k = (0, 0.5, 1) to a point near k = (0.33, 0.33, 0.19). At their nearest, the two edges' k-points lie 0.30 Å⁻¹ apart. The least direct gap lies at a point near k = (0.33, 0.33, 0.19). Here k is in the reciprocal axes of the conventional cell."]}, "run_times": {"relaxation_and_ground_state": ["Our DFT code, r²SCAN+rVV10 single point, 2 runs (8 atoms, 25 k-points): 7 s and 11 s (spin-polarised) on 4 vCPUs (AMD EPYC).", "Our DFT code, r²SCAN+rVV10 relaxation (8 atoms, 25 k-points, 7 steps): 14 s on 4 vCPUs (AMD EPYC).", "Our DFT code, r²SCAN+rVV10 relaxation (8 atoms, 128 k-points, 2 steps): 8 s on 16 vCPUs (AMD EPYC).", "Our DFT code, r²SCAN+rVV10 single point with band energies, 2 runs (8 atoms, 32 k-points): 13 s (bands at 30 k-points) and 16 s (bands at 51 k-points) on 4 vCPUs (AMD EPYC).", "Our DFT code, r²SCAN+rVV10 single point with band energies (8 atoms, 32 k-points, bands at 53 k-points): 6 s on 16 vCPUs (AMD EPYC).", "Our DFT code, r²SCAN+rVV10+SOC single point with band energies, 2 runs (8 atoms, 25 k-points): 7 s (bands at 11 k-points) and 15 s (with a search for the band edges over many further k-points) on 16 vCPUs (AMD EPYC).", "Together these used 14 vCPU-minutes."]}}